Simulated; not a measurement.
{"formula": "CrAs", "space_group": "P6_3/mmc", "property": "magnetic ground state among collinear orders", "method": {"name": "r²SCAN", "program": "dft", "known_error": "On metals of V to Ni other than oxides and halides in our tests, it told rightly whether a magnet has a net moment or is an antiferromagnet in 82 of 96, made strong magnets' net moments 14% too large on average, and gave moments to 13 of 22 that have no magnetic order. Its competing phases and elements may have used one too. Put on one zero, their energies agreed within 0.13 meV per atom in nine of ten, but about one magnetic run in fifty ended in another state."}, "notes": ["The moments are spins alone, and a site's is that within a sphere whose radius is about 0.4 of its atom's shortest bond.", "r²SCAN can give a metal moments that are too large, or that the real one lacks, and can choose the wrong order.", "r²SCAN's large moments on Cr made several metals' volumes over 5% too large in our tests."], "caution": "Some of these results are doubtful; see the notes after them.", "structure": {"cell": {"a": 3.757, "c": 5.467}, "sites": [["Cr", "2a", 0, 0, 0], ["As", "2c", "1/3", "2/3", 0.25]], "relaxed_in": "r²SCAN", "starting_structure": "a calculated one from the Materials Project"}, "values": {"magnetic_order": "antiferromagnetic", "kind_of_order_is_decided_in_this_method": true, "net_moment_μB_per_formula_unit": 0.0, "site_moments_μB": {"Cr": [2.84, -2.84]}, "list_of_orders": [{"order": "the ground state's order (spins opposed in all of the Cr–Cr pairs at 2.73 Å and none at 3.76 Å)", "energy_meV_per_magnetic_atom": -118}, {"order": "spins opposed in all of the Cr–Cr pairs at 2.73 Å and 2/3 at 3.76 Å", "energy_meV_per_magnetic_atom": -36}, {"order": "spins opposed in half of the Cr–Cr pairs at 2.73 Å and none at 3.76 Å", "energy_meV_per_magnetic_atom": -31}, {"order": "parallel spins", "energy_meV_per_magnetic_atom": 0}]}, "measured": ["Measured on CrAs (zincblende, F-43m): saturation moment per atom 1.5 μB (film, 300 K, epitaxial on GaAs(001), field in plane, SQUID magnetometry)."], "ground_state": {"method": "r²SCAN", "program": "dft", "energy_above_hull_meV_per_atom": 0}, "notes_on_the_results": {"notes": ["By their coarse meshes of k-points, the list's energies can be several meV off.", "Spins are opposed in all of the Cr–Cr pairs at 2.73 Å and in none at 3.76 Å. The spins form alternating (001) layers, 2.7 Å apart.", "This is the lowest state found from 21 collinear starts. The list's distances and energies, per Cr, are from rougher runs with fewer k-points, on one structure close to the final one. With the two compared states relaxed and with the full k-points, this state lies 26 meV per Cr below parallel spins. The list leaves out further states, from +16.1 up."]}}